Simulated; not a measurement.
{"material": "amorphous SiO₂/largely crystalline HfO₂ with an oxide layer of 75% W and 25% Ge", "family": "dipole layers between amorphous silica and largely crystalline hafnia", "design": {"dopant": "W", "codopant": "Ge", "share": 25}, "added_cations_1e14_per_cm2": {"Ge": 1.81, "W": 5.44}, "method": "Learned potentials made this structure. NEP89 quenched the two films, and PET-MAD relaxed them, and then, with every mass set to 25 u, melted the middle of the stack at 5000 K, held it at 3200 K for 4.5 ps, cooled it to 1400 K in 9 ps and then to 100 K, and relaxed it. r²SCAN at 500 eV (PAW, Γ point, dipole correction) then relaxed it for up to 12 steps, towards 0.12 eV/Å. Atoms tagged 0 stayed where the potentials put them, and those tagged 2 moved as one body. The undoped stacks' and crystalline oxides' values were calculated beforehand in the DFT code, with the same PAW files. A threshold shift is the vacuum step of a blank, which is the same stack with a layer of HfO₂, less this stack's.", "check_against_measurements": "This method missed its check: for six elements, differences between mean shifts were 0.32 V off, where 0.25 was allowed and predicting no change gives 0.44. That supports a large change's direction, and not its size. The other quantities are unchecked. No measured shift was compared for Ge. No measured shift was compared for W.", "limits": "There is no silicon channel, gate metal or fixed charge, and the layer was put at the interface by hand. The potentials have no explicit long-range electrostatics. PET-MAD's energies favour large dipoles more than r²SCAN's do, so it probably exaggerates differences between layers. The slab's free faces can set its gap. The melt's height is fixed by an assumed volume for each oxide, which the added thickness mostly repeats.", "note": "This is one small glass. Its step scatters from glass to glass by 0.6 to 1.2 V, depending on the layer, so only the mean of many is a prediction. A state's shares are as the DFT code divides it among the atoms, and another division would give other shares.", "zero_of_the_shifts": "The blank only adds HfO₂ to HfO₂, which should shift nothing, yet its vacuum step lies 0.26 ± 0.05 V from that of the stack with no layer, for an unknown cause. So the zero of these shifts is unsure by about that much, and those from the blank were mostly more negative than the measured ones.", "threshold_shift_of_all_cells_V": {"mean": -0.291, "standard_error": 0.09, "cells": 120, "mean_from_the_stack_with_no_layer": -0.028}, "r2SCAN": {"vacuum_step_hafnia_less_silica_eV": -2.549, "slab_gap_eV": 2.546, "highest_filled_state_shares": {"O": 0.96, "Si": 0.0, "Hf": 0.0, "W": 0.03, "Ge": 0.0}, "lowest_empty_state_shares": {"O": 0.38, "Si": 0.0, "Hf": 0.05, "W": 0.57, "Ge": 0.0}, "threshold_shift_V": 0.546, "largest_force_left_eV_per_angstrom": 0.122, "dopants": {"Ge": {"effective_coordination_number": 4.4, "oxygen_bond_angstrom": 1.828, "share_of_its_oxygens_on_Si": 0.0, "share_of_its_oxygens_on_Hf": 1.0}, "W": {"effective_coordination_number": 4.05, "oxygen_bond_angstrom": 1.806, "share_of_its_oxygens_on_Si": 0.12, "share_of_its_oxygens_on_Hf": 0.54}}, "Si_O_Si_bridges": 44, "oxygens_on_one_Si": 8, "O_O_bonds": 0}, "structure_from_the_learned_potentials": {"cell_angstrom": [10.5, 10.5, 31.0], "elements": "O O Si O Si Si Si O O O O Si O O O O O O O Si O Si O Si O Si Si O O Si O Si O O O O O Si O O Si O Si Si O O Si O O O O Si Si O O O Si O Si O O O O O O O O Si O Si Si O Hf O O Hf O Hf O O Hf O Hf O O O O O Hf Hf O O Hf O O O O Hf O O Hf O O O O O O O Hf Hf O O O O Hf O Hf O Hf Hf O O Hf Hf Hf O O Hf O O Hf O Hf O O O O Hf O Hf O O O O O O O O O O O W W O W O O Ge O O O O O W O O O W O O O O Ge W", "tags": "011100011011011010010101011011011011110001000101111110110001100010011101221111111222212112211211212112111122122121222221122211212222211122112121111111111111111111111111111111", "positions_angstrom": [[1.367, 3.552, 9.234], [8.628, 3.592, 10.337], [5.222, 4.642, 10.374], [2.704, 6.503, 12.569], [2.68, 0.043, 7.438], [1.785, 3.06, 7.737], [7.221, 2.867, 6.122], [3.679, 2.034, 13.589], [6.761, 1.514, 13.4], [1.906, 1.447, 7.67], [4.884, 0.961, 11.586], [5.886, 0.336, 12.716], [5.672, 4.278, 8.825], [0.182, 8.637, 14.288], [6.756, 9.753, 11.897], [3.459, 10.0, 8.784], [2.622, 5.173, 15.424], [0.466, 3.497, 6.812], [2.461, 7.602, 8.764], [3.659, 0.588, 14.408], [6.526, 1.433, 5.721], [9.916, 7.238, 14.551], [8.234, 2.994, 7.474], [7.838, 9.971, 10.701], [9.153, 5.465, 6.744], [7.797, 2.698, 13.82], [9.12, 2.315, 11.196], [6.089, 9.77, 6.955], [8.964, 8.867, 11.045], [3.987, 2.241, 11.988], [8.081, 5.749, 9.063], [0.081, 8.788, 11.022], [2.368, 10.188, 14.053], [5.876, 3.805, 6.335], [3.683, 0.88, 15.991], [0.7, 9.85, 12.067], [8.337, 0.996, 10.747], [1.318, 3.238, 10.805], [10.291, 7.312, 8.057], [7.688, 7.738, 7.533], [4.943, 3.433, 7.646], [8.995, 2.636, 12.751], [8.811, 6.591, 7.865], [9.366, 3.856, 6.592], [3.839, 0.305, 6.291], [3.77, 8.336, 10.927], [5.399, 0.698, 6.687], [1.093, 4.62, 11.641], [4.136, 5.822, 10.467], [10.499, 0.75, 14.266], [0.332, 6.15, 13.741], [8.156, 5.113, 10.537], [4.022, 6.921, 11.714], [5.242, 8.067, 8.745], [3.649, 7.184, 16.668], [0.177, 2.121, 10.946], [3.756, 8.474, 9.316], [8.5, 3.417, 5.203], [6.584, 8.789, 8.122], [2.602, 2.377, 11.224], [6.593, 5.163, 11.044], [1.533, 9.385, 7.142], [3.312, 3.668, 7.435], [7.314, 9.8, 9.171], [4.822, 3.514, 11.456], [0.505, 9.265, 9.535], [5.182, 1.82, 7.878], [0.82, 9.982, 13.67], [5.378, 6.945, 12.559], [1.136, 6.112, 12.323], [1.046, 8.33, 8.321], [0.562, 7.27, 11.319], [8.439, 9.639, 24.263], [4.941, 0.575, 25.79], [1.775, 5.556, 18.261], [1.509, 0.091, 20.348], [3.099, 3.628, 20.56], [3.565, 1.958, 17.581], [8.61, 6.828, 21.661], [2.7, 8.836, 20.008], [10.108, 2.763, 21.653], [10.187, 5.507, 23.982], [1.435, 4.388, 24.267], [3.189, 0.251, 23.978], [3.188, 5.498, 23.972], [8.393, 1.514, 21.945], [10.189, 0.256, 23.97], [3.58, 6.059, 20.017], [7.076, 6.009, 13.13], [6.689, 6.974, 25.363], [1.437, 0.573, 25.791], [2.799, 0.946, 19.07], [2.979, 7.442, 18.551], [1.435, 3.015, 25.741], [5.934, 3.677, 20.029], [8.359, 4.062, 21.825], [4.934, 3.017, 25.745], [8.65, 5.404, 20.114], [3.187, 2.973, 23.785], [6.588, 6.212, 20.247], [6.52, 2.591, 21.699], [8.436, 5.827, 25.797], [9.145, 9.177, 18.068], [1.588, 6.739, 21.678], [1.542, 9.354, 22.167], [10.3, 9.304, 20.304], [10.188, 8.23, 23.784], [6.688, 8.228, 23.78], [6.698, 7.896, 21.701], [10.189, 6.977, 25.369], [4.938, 5.825, 25.786], [0.184, 0.609, 17.028], [10.189, 2.98, 23.783], [7.197, 8.859, 19.895], [3.189, 6.972, 25.36], [3.188, 8.224, 23.776], [10.19, 1.723, 25.365], [6.69, 0.256, 23.973], [6.689, 1.721, 25.368], [1.638, 5.059, 20.496], [5.014, 9.207, 22.094], [8.44, 0.573, 25.791], [1.438, 9.638, 24.262], [3.189, 1.722, 25.369], [10.377, 7.882, 21.679], [4.963, 6.72, 21.956], [8.438, 8.269, 25.737], [3.372, 8.021, 21.741], [4.938, 8.266, 25.734], [8.44, 3.015, 25.739], [4.938, 4.384, 24.266], [6.689, 5.503, 23.975], [8.439, 4.39, 24.268], [10.337, 4.128, 20.111], [8.376, 9.343, 22.144], [7.145, 4.149, 13.744], [1.441, 8.267, 25.735], [4.94, 9.638, 24.262], [1.759, 1.552, 21.777], [8.606, 0.019, 20.533], [1.44, 5.826, 25.792], [4.06, 4.096, 17.188], [6.683, 2.976, 23.788], [10.346, 6.693, 19.712], [8.265, 1.475, 17.609], [5.882, 6.107, 17.517], [4.883, 8.076, 18.892], [5.106, 4.196, 22.214], [10.44, 4.568, 16.189], [9.982, 7.133, 16.234], [8.46, 2.4, 15.267], [1.559, 4.523, 16.708], [7.133, 2.477, 18.484], [5.629, 2.229, 17.581], [9.448, 0.848, 15.835], [8.547, 9.923, 15.613], [1.224, 8.252, 17.951], [5.114, 5.248, 20.754], [1.792, 2.786, 17.08], [4.959, 10.238, 13.908], [7.014, 1.341, 19.947], [5.463, 5.67, 14.852], [1.208, 4.118, 22.222], [6.598, 7.76, 18.377], [8.287, 6.726, 18.423], [6.703, 8.736, 17.012], [8.694, 5.893, 11.818], [4.565, 5.634, 16.327], [8.359, 7.087, 14.205], [4.754, 1.622, 21.884], [8.039, 4.027, 18.603], [10.243, 1.261, 20.232], [3.25, 2.497, 21.91], [9.994, 7.705, 17.967]]}, "structure_after_r2SCAN": {"cell_angstrom": [10.5, 10.5, 31.0], "elements": "O O Si O Si Si Si O O O O Si O O O O O O O Si O Si O Si O Si Si O O Si O Si O O O O O Si O O Si O Si Si O O Si O O O O Si Si O O O Si O Si O O O O O O O O Si O Si Si O Hf O O Hf O Hf O O Hf O Hf O O O O O Hf Hf O O Hf O O O O Hf O O Hf O O O O O O O Hf Hf O O O O Hf O Hf O Hf Hf O O Hf Hf Hf O O Hf O O Hf O Hf O O O O Hf O Hf O O O O O O O O O O O W W O W O O Ge O O O O O W O O O W O O O O Ge W", "tags": "011100011011011010010101011011011011110001000101111110110001100010011101221111111222212112211211212112111122122121222221122211212222211122112121111111111111111111111111111111", "positions_angstrom": [[1.367, 3.552, 9.234], [8.62, 3.566, 10.298], [5.23, 4.603, 10.38], [2.73, 6.511, 12.608], [2.68, 0.043, 7.438], [1.785, 3.06, 7.737], [7.221, 2.867, 6.122], [3.672, 1.948, 13.538], [6.666, 1.469, 13.355], [1.906, 1.447, 7.67], [4.84, 0.874, 11.515], [5.842, 0.264, 12.652], [5.672, 4.278, 8.825], [0.118, 8.624, 14.252], [6.768, 9.712, 11.871], [3.459, 10.0, 8.784], [2.623, 5.186, 15.568], [0.466, 3.497, 6.812], [2.461, 7.602, 8.764], [3.641, 0.504, 14.348], [6.526, 1.433, 5.721], [9.925, 7.207, 14.571], [8.234, 2.994, 7.474], [7.858, 9.944, 10.686], [9.153, 5.465, 6.744], [7.693, 2.656, 13.78], [9.112, 2.309, 11.185], [6.089, 9.77, 6.955], [8.965, 8.82, 11.028], [3.99, 2.181, 11.936], [8.081, 5.749, 9.063], [0.082, 8.773, 11.013], [2.292, 10.17, 14.082], [5.876, 3.805, 6.335], [3.754, 0.77, 15.941], [0.68, 9.858, 12.046], [8.383, 0.957, 10.751], [1.325, 3.253, 10.806], [10.291, 7.312, 8.057], [7.688, 7.738, 7.533], [4.943, 3.433, 7.646], [8.899, 2.641, 12.727], [8.811, 6.591, 7.865], [9.366, 3.856, 6.592], [3.839, 0.305, 6.291], [3.782, 8.31, 10.926], [5.399, 0.698, 6.687], [1.123, 4.632, 11.652], [4.132, 5.768, 10.51], [10.388, 0.722, 14.207], [0.37, 6.128, 13.78], [8.158, 5.086, 10.522], [4.037, 6.901, 11.721], [5.242, 8.067, 8.745], [3.769, 7.077, 16.841], [0.182, 2.155, 11.011], [3.756, 8.474, 9.316], [8.5, 3.417, 5.203], [6.584, 8.789, 8.122], [2.614, 2.385, 11.184], [6.601, 5.131, 11.045], [1.533, 9.385, 7.142], [3.312, 3.668, 7.435], [7.314, 9.8, 9.171], [4.876, 3.432, 11.431], [0.505, 9.265, 9.535], [5.182, 1.82, 7.878], [0.758, 9.972, 13.647], [5.403, 6.929, 12.555], [1.167, 6.115, 12.346], [1.046, 8.33, 8.321], [0.583, 7.27, 11.348], [8.675, 9.312, 24.41], [5.177, 0.248, 25.937], [1.991, 5.344, 18.458], [1.714, -0.132, 20.461], [3.408, 3.471, 20.801], [3.599, 1.767, 17.56], [8.806, 6.528, 21.799], [2.892, 8.634, 20.168], [10.277, 2.524, 21.779], [10.423, 5.18, 24.128], [1.671, 4.061, 24.414], [3.425, -0.076, 24.125], [3.424, 5.171, 24.119], [8.6, 1.206, 22.116], [10.425, -0.071, 24.117], [3.754, 5.885, 20.204], [7.09, 5.969, 13.112], [6.925, 6.647, 25.51], [1.673, 0.246, 25.938], [2.842, 0.743, 19.063], [3.118, 7.249, 18.709], [1.67, 2.688, 25.888], [6.107, 3.416, 20.17], [8.559, 3.767, 21.952], [5.17, 2.69, 25.892], [8.85, 5.201, 20.182], [3.423, 2.646, 23.932], [6.758, 5.952, 20.359], [6.782, 2.331, 21.837], [8.672, 5.5, 25.944], [9.301, 9.094, 18.248], [1.749, 6.465, 21.828], [1.751, 9.055, 22.323], [10.516, 9.089, 20.456], [10.424, 7.903, 23.931], [6.924, 7.901, 23.927], [6.904, 7.59, 21.839], [10.425, 6.65, 25.516], [5.174, 5.498, 25.933], [0.121, 0.595, 16.963], [10.425, 2.653, 23.93], [7.376, 8.595, 20.054], [3.425, 6.645, 25.507], [3.424, 7.897, 23.923], [10.426, 1.396, 25.512], [6.926, -0.072, 24.12], [6.925, 1.394, 25.515], [1.852, 4.812, 20.681], [5.228, 8.902, 22.242], [8.676, 0.246, 25.938], [1.674, 9.311, 24.409], [3.425, 1.394, 25.516], [10.554, 7.645, 21.804], [5.168, 6.419, 22.128], [8.674, 7.942, 25.884], [3.581, 7.744, 21.875], [5.174, 7.939, 25.881], [8.676, 2.688, 25.886], [5.174, 4.056, 24.413], [6.925, 5.176, 24.122], [8.675, 4.063, 24.416], [10.538, 3.937, 20.266], [8.628, 9.033, 22.28], [7.038, 4.111, 13.731], [1.676, 7.94, 25.882], [5.176, 9.31, 24.409], [2.064, 1.267, 21.878], [8.812, -0.255, 20.671], [1.676, 5.499, 25.939], [4.184, 3.894, 17.086], [6.919, 2.649, 23.935], [10.473, 6.533, 19.797], [8.204, 1.392, 17.526], [5.99, 5.94, 17.569], [5.034, 7.873, 19.067], [5.404, 3.916, 22.382], [10.478, 4.593, 16.492], [10.05, 7.172, 16.268], [8.35, 2.344, 15.226], [1.635, 4.438, 16.86], [7.2, 2.309, 18.608], [5.594, 2.003, 17.886], [9.36, 0.796, 15.793], [8.502, 9.832, 15.639], [1.348, 8.055, 18.104], [5.289, 4.963, 20.911], [1.854, 2.675, 17.102], [4.905, 10.126, 13.816], [7.308, 1.149, 20.038], [5.435, 5.668, 14.87], [1.424, 3.798, 22.359], [6.718, 7.537, 18.5], [8.448, 6.544, 18.496], [6.812, 8.572, 17.184], [8.708, 5.843, 11.82], [4.626, 5.519, 16.376], [8.371, 6.979, 14.272], [5.023, 1.345, 22.014], [8.174, 3.828, 18.744], [10.437, 1.039, 20.38], [3.526, 2.223, 22.06], [10.094, 7.595, 18.042]]}, "run_times": ["melt and quench of 2 cells with the learned potential PET-MAD, 64 runs (174 atoms): 2,269 to 6,109 s each on 4 vCPUs (AMD EPYC, Intel Xeon).", "r²SCAN relaxation, 127 runs (174 atoms): 127 to 1,361 s each on 16 vCPUs (AMD EPYC, Intel Xeon).", "HSE06 single point, 4 runs (174 atoms): 421 to 807 s each on 16 vCPUs (AMD EPYC, Intel Xeon)."]}